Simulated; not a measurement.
{"formula": "MgInAlO4", "space_group": "P4_122", "property": "Bader charges", "method": {"name": "r²SCAN, with Bader's analysis of the density", "program": "our DFT code", "known_error": "In our tests on over 100 crystals, our DFT code's and VASP's mean charges of an element differed by 0.01 e in the median, and by about 0.3 e at most, in perchlorates, where our DFT code's match a calculation with all the electrons."}, "notes": ["Sites are numbered by element in the order of the structure's list, and are given only where an element's atoms differ by 0.05 e or more.", "A Bader charge is not an oxidation state: in a salt it's usually smaller, and in an alloy it also counts how the atoms share the space.", "Our own script averages the atoms' charges, and gives any maximum of the density on a bond between two like atoms of a non-metal or metalloid to those atoms.", "The remaining notes are on the crystal's structure and ground state.", "The gap in r²SCAN is typically 20 to 30% too narrow, by our tests."], "structure": {"cell": {"a": 6.054, "c": 8.42}, "sites": [["Mg", "4c", 0.2522, 0.2522, 0.375], ["In", "4a", 0, 0.2678, 0], ["Al", "4b", 0.5, 0.2685, 0], ["O", "8d", 0.0363, 0.2739, 0.7435], ["O", "8d", 0.2747, 0.4903, 0.9784]], "relaxed_in": "r²SCAN", "starting_structure": "a calculated one from the Open Quantum Materials Database"}, "values": {"mean_charges_e": {"Mg": 1.75, "In": 1.93, "Al": 2.58, "O": -1.56}, "charges_of_unlike_sites_e": {"O1": -1.51, "O2": -1.62}, "mean_basin_volumes_Å3": {"Mg": 5.4, "In": 11.3, "Al": 3.2, "O": 14.3}}, "ground_state": {"method": "r²SCAN", "program": "our DFT code", "energy_above_hull_meV_per_atom": 51, "magnetic_order": "none"}, "run_times": {"this_property": ["Our DFT code, r²SCAN single point with Bader charges (28 atoms, 108 k-points): 36 s on 4 vCPUs (AMD EPYC)."]}}